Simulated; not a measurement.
{"formula": "YBiO2F2", "space_group": "P-4m2", "property": "effective masses", "method": {"name": "r²SCAN without spin–orbit coupling or phonons, as the bare bands' conductivity masses, averaged over each edge's carriers at 300 K", "program": "The DFT code and BoltzTraP2 26.3.1", "known_error": "Without spin–orbit coupling, masses in compounds of Tl, Pb, Bi, Po or At can be far off, and in our tests on two lead chalcogenides were about four times the measured ones or more."}, "notes": ["A carrier's mass is the harmonic mean over directions.", "The distance to the next band is the least at one k-point, among the states within 0.1 eV of the edge.", "Spin–orbit coupling on its heavy atoms can change the masses markedly.", "The remaining notes are on the crystal's structure and ground state.", "With spin–orbit coupling a gap in r²SCAN is usually too narrow, so it needn't be nearer the real one than the gap without."], "values": {"electron_mass_mₑ": 0.45, "electron_masses_by_direction_mₑ": {"in the ab plane": 0.42, "along c": 0.53}, "electron_density_of_states_mass_mₑ": 0.45, "effective_density_of_conduction_states_at_300_K_per_cm3": 7.6e+18, "conduction_bottom_at": "Z", "distance_to_the_next_conduction_band_eV": 2.4, "hole_mass_mₑ": 1.6, "hole_masses_by_direction_mₑ": {"in the ab plane": 4.0, "along c": 0.76}, "hole_density_of_states_mass_mₑ": 2.2, "effective_density_of_valence_states_at_300_K_per_cm3": 8.3e+19, "valence_top_at": "A", "distance_to_the_next_valence_band_eV": 1.82}, "structure": {"cell": {"a": 3.885, "c": 5.583}, "sites": [["Y", "1a", 0, 0, 0], ["Bi", "1c", 0.5, 0.5, 0.5], ["O", "2g", 0, 0.5, 0.2565], ["F", "2g", 0, 0.5, 0.7847]], "relaxed_in": "r²SCAN", "starting_structure": "a calculated one from the Materials Project"}, "ground_state": {"method": "r²SCAN", "program": "dft", "energy_above_hull_meV_per_atom": 100, "magnetic_order": "none"}, "notes_on_the_results": {"notes": ["The remaining notes are on the crystal's structure and ground state.", "Without spin–orbit coupling, a wide gap in r²SCAN of an oxide of Bi is typically within about 10% of the measured edge of absorption."]}, "run_times": {"this_property": ["r²SCAN single point with band energies, 6 runs (6 atoms, 100 k-points): from 7 s (bands at 19 k-points) to 17 s (bands at 320 k-points) on 4 vCPUs (AMD EPYC), summing to 69 s.", "BoltzTraP2, band interpolation and Boltzmann transport (6 atoms, 2 bands, 353 irreducible k-points): 24 s on 4 vCPUs (AMD EPYC).", "Together these used 6.2 vCPU-minutes."]}}